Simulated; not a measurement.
{"formula": "C11H15FN2O5", "space_group": "C2", "property": "relaxed structure and formation energy", "method": {"name": "r²SCAN+rVV10", "program": "dft", "known_error": "On molecular and organic crystals with hydrogen in our tests, none with a Hubbard U, it put 14 formation energies 0.1 eV per atom below their measured enthalpies, and made volumes 5% too small, on average. Its competing phases and elements may have used any of our builds. Put on one zero, their energies agreed within 0.13 meV per atom in nine of ten, but about one magnetic run in fifty ended in another state."}, "notes": ["The hull is built from a list of measured and predicted phases of these elements, in the same method. Most of those were relaxed by a learned potential and then loosely by DFT, which in a few left the potential's cell as it was.", "The formation energy leaves out zero-point energy, which matters with so much hydrogen, and in our tests those of compounds rich in N–H bonds lay 0.06 to 0.19 eV per atom below their measured enthalpies.", "The cohesive energy is relative to free atoms, and not to free molecules.", "An organic compound can lie far above the hull and still keep, since its bonds change only over high barriers.", "The groups are judged by their atoms' distances, and leave out bonds to metals.", "A label such as C1 counts that element's sites, in the structure's order.", "The formation energy is relative to graphite, H₂ molecules, O₂ molecules, N₂ molecules and F₂ molecules.", "Our list of phases has no other structure of this formula, so none was compared.", "In a crystal of molecules, the gap in r²SCAN+rVV10 was typically 35 to 45% narrower than by G₀W₀ in our tests."], "values": {"formation_energy_eV_per_atom": -0.43, "energy_above_hull_meV_per_atom": 236, "cohesive_energy_eV_per_atom": 4.68, "band_gap_eV": 3.39, "gap_is_direct": false, "least_direct_gap_eV": 3.41, "density_g_per_cm3": 1.52, "volume_Å3_per_atom": 8.84, "magnetic_order": "none", "covalent_groups_of_non_metals_per_formula_unit": {"C11H15FN2O5": 1}, "dimensions_of_bonding": 0, "is_polar": true, "nearest_neighbours_Å": {"H–O": 0.98, "H–N": 1.03, "C–H": 1.08, "C–O": 1.22, "C–F": 1.34, "C–N": 1.37}, "neighbours": {"C1": "1 O at 1.23 Å, 1 N at 1.38 Å and 1 C at 1.43 Å", "C2": "1 F at 1.34 Å and 2 C at 1.35 and 1.43 Å", "C3": "2 H at 1.09 and 1.10 Å (108° apart), 1 O at 1.43 Å and 1 C at 1.51 Å (O–C–C 108°)", "C4 and C10": "3 H at 1.09 Å and 1 C at 1.51 to 1.52 Å", "C5": "1 H at 1.08 Å, 1 C at 1.35 Å and 1 N at 1.37 Å (C–C–N 121°)", "C6": "2 H at 1.09 and 1.10 Å (107° apart) and 2 C at 1.51 and 1.52 Å (C–C–C 113°)", "C7": "1 O at 1.22 Å and 2 N at 1.38 and 1.39 Å", "C8": "2 O at 1.43 and 1.45 Å and 2 C at 1.51 and 1.52 Å", "C9": "1 H at 1.09 Å, 1 O at 1.40 Å, 1 N at 1.47 Å and 1 C at 1.53 Å", "C11": "1 H at 1.09 Å, 1 O at 1.43 Å and 2 C at 1.52 and 1.53 Å", "H1, H3, H4, H6, H7, H8, H9, H10, H11, H12, H13, H14 and H15": "1 C at 1.08 to 1.10 Å", "H2": "1 O at 0.98 Å, facing 1 O at 1.81 Å (O–H···O 167°)", "H5": "1 N at 1.03 Å, facing 1 O at 1.79 Å (N–H···O 156°)", "O1 and O4": "1 C at 1.22 to 1.23 Å", "O2": "1 H at 0.98 Å and 1 C at 1.43 Å", "O3 and O5": "2 C at 1.40 to 1.45 Å (110° apart)", "N1": "1 H at 1.03 Å and 2 C at 1.38 Å (C–N–C 127°)", "N2": "3 C (1 at 1.37, 1 at 1.39 and 1 at 1.47 Å)", "F": "1 C at 1.34 Å"}, "lowest_mixture_of_other_formulas": [{"formula": "C", "share_of_atoms": 0.309}, {"formula": "H2O", "space_group": "R-3", "share_of_atoms": 0.265, "formation_energy_eV_per_atom": -1.067, "structure_is_from": "the Materials Project"}, {"formula": "(NH4)2CO3·H2O", "space_group": "Pnma", "share_of_atoms": 0.25, "formation_energy_eV_per_atom": -0.855, "structure_is_from": "OQMD"}, {"formula": "NH4F", "space_group": "P-43m", "share_of_atoms": 0.176, "formation_energy_eV_per_atom": -0.962, "structure_is_from": "our own calculations"}], "energy_above_that_mixture_meV_per_atom": 236}, "structure": {"cell": {"a": 20.695, "b": 5.5, "c": 13.211, "beta": 126.91}, "sites": [["C", "4c", 0.0446, 0, 0.3335], ["C", "4c", 0.0657, 0.1194, 0.2606], ["C", "4c", 0.0932, 0.5258, 0.664], ["C", "4c", 0.0993, 0.7459, 0.9927], ["C", "4c", 0.1247, 0.0341, 0.2557], ["C", "4c", 0.1396, 0.3424, 0.6454], ["C", "4c", 0.1521, 0.703, 0.3953], ["C", "4c", 0.1864, 0.6904, 0.1014], ["C", "4c", 0.2276, 0.7242, 0.3083], ["C", "4c", 0.2262, 0.5255, 0.0617], ["C", "4c", 0.2276, 0.4131, 0.7126], ["H", "4c", 0.0317, 0.4602, 0.6187], ["H", "4c", 0.058, 0.864, 0.6139], ["H", "4c", 0.0651, 0.5782, 0.9526], ["H", "4c", 0.0714, 0.8578, 0.025], ["H", "4c", 0.0884, 0.7382, 0.4694], ["H", "4c", 0.0974, 0.8448, 0.9193], ["H", "4c", 0.1111, 0.3253, 0.5441], ["H", "4c", 0.1219, 0.5508, 0.7651], ["H", "4c", 0.1414, 0.1271, 0.2021], ["H", "4c", 0.1365, 0.1648, 0.6786], ["H", "4c", 0.1947, 0.3512, 0.0318], ["H", "4c", 0.2107, 0.9931, 0.8592], ["H", "4c", 0.223, 0.6039, -0.0168], ["H", "4c", 0.2311, 0.5953, 0.6836], ["H", "4c", 0.2329, 0.1183, 0.6059], ["O", "4c", 0.0105, 0.0612, 0.6609], ["O", "4c", 0.0923, 0.7504, 0.6087], ["O", "4c", 0.1918, 0.5689, 0.2034], ["O", "4c", 0.1884, 0.5183, 0.4531], ["O", "4c", 0.2275, 0.9165, 0.1526], ["N", "4c", 0.0936, 0.8041, 0.4012], ["N", "4c", 0.1661, 0.8273, 0.3187], ["F", "4c", 0.0255, 0.3228, 0.199]], "relaxed_in": "r²SCAN+rVV10", "before_relaxation": {"source": "a measured one from the Crystallography Open Database", "space_group": "C2", "cell": {"a": 20.89, "b": 5.575, "c": 13.564, "beta": 126.3}, "sites": [["C", "4c", 0.0465, 0, 0.3382], ["C", "4c", 0.0635, 0.1079, 0.2601], ["C", "4c", 0.1003, 0.5262, 0.67], ["C", "4c", 0.1006, 0.7381, 0.9934], ["C", "4c", 0.1195, 0.0248, 0.2518], ["C", "4c", 0.1463, 0.3446, 0.6525], ["C", "4c", 0.1543, 0.7131, 0.3975], ["C", "4c", 0.1843, 0.6868, 0.1023], ["C", "4c", 0.2223, 0.7241, 0.3016], ["C", "4c", 0.227, 0.52, 0.0721], ["C", "4c", 0.2331, 0.4101, 0.719], ["H", "4c", 0.0472, 0.4665, 0.6351], ["H", "4c", 0.0652, 0.8237, 0.604], ["H", "4c", 0.0725, 0.5897, 0.9592], ["H", "4c", 0.0743, 0.8333, 0.0185], ["H", "4c", 0.095, 0.7707, 0.4622], ["H", "4c", 0.1016, 0.824, 0.933], ["H", "4c", 0.1221, 0.3295, 0.5658], ["H", "4c", 0.1267, 0.5553, 0.7565], ["H", "4c", 0.1291, 0.102, 0.2009], ["H", "4c", 0.1428, 0.1898, 0.6816], ["H", "4c", 0.1979, 0.3726, 0.04], ["H", "4c", 0.2207, 0.9874, 0.8552], ["H", "4c", 0.2313, 0.5935, 0.0121], ["H", "4c", 0.2375, 0.5679, 0.6916], ["H", "4c", 0.2391, 0.1297, 0.6255], ["O", "4c", 0.0058, 0.0597, 0.6524], ["O", "4c", 0.096, 0.7416, 0.6108], ["O", "4c", 0.1855, 0.5749, 0.1994], ["O", "4c", 0.192, 0.5398, 0.4572], ["O", "4c", 0.2238, 0.9098, 0.1504], ["N", "4c", 0.0971, 0.8148, 0.4055], ["N", "4c", 0.1638, 0.8267, 0.3168], ["F", "4c", 0.0203, 0.302, 0.1965]]}}, "measured": ["Measured at 298 K: a = 20.890 Å, b = 5.575 Å, c = 13.564 Å and β = 126.30° (Mendoza et al., Acta Crystallographica E, 2010; COD 2226182). The relaxed volume is 5.6% smaller. In the measured cell, the relaxed fractional coordinates put every atom but H within 0.15 Å of its measured place, and every H within 0.34 Å. A measured place of H is often rough, above all where it was found with X-rays, which hardly see H and put it too near the atom that it is bonded to."], "notes_on_the_results": {"notes": ["DFT reaches this structure both by itself and after a learned potential has taken the relaxation's first steps. No distortion of lower symmetry was looked for, except any that an order of spins or orbitals brings, so the crystal may be unstable against one.", "Its volume ends 6% smaller than in the measured structure from which it began. The calculation leaves out thermal and zero-point expansion.", "The strongest bonds, judged by their lengths, form separate C₁₁H₁₅O₅N₂F groups, and the shortest contact between those is H–O at 1.79 Å. Between atoms other than H it is O–O at 2.77 Å.", "The NH₄F in the mixture lies 11 meV per atom below a measured form, which is in space group P6_3mc (COD 2107259).", "No moments survive from a start with parallel spins.", "The band gap is indirect, from the zone-boundary point k = (0, 0, 0.5) to Γ. At their nearest, the two edges' k-points lie 0.30 Å⁻¹ apart. The least direct gap lies at a point near k = (0.26, 0, −0.44). Here k is in the reciprocal axes of the conventional cell."]}, "run_times": {"relaxation_and_ground_state": ["The learned potential PET-MAD, first guess at the structure, which DFT may not use (68 atoms): 40 s on 4 vCPUs (Intel Xeon).", "r²SCAN+rVV10 single point, 2 runs (68 atoms, 24 k-points, spin-polarised): 17 to 22 s each on 16 vCPUs (AMD EPYC).", "r²SCAN+rVV10 relaxation, 4 runs (68 atoms): from 24 s (16 k-points, 3 steps) to 50 s (24 k-points, 17 steps) on 16 vCPUs, summing to 2.3 min.", "r²SCAN+rVV10 single point with band energies, 2 runs (68 atoms, 24 k-points): 35 s (bands at 35 k-points) and 36 s (bands at 26 k-points) on 16 vCPUs (Intel Xeon).", "Together these used 69 vCPU-minutes."]}}